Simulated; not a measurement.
{"formula": "Sr2Ac3PaN6", "space_group": "C2/m", "property": "orbital make-up of the electronic states", "method": {"name": "r²SCAN, with Löwdin's projections of the states", "program": "our DFT code", "known_error": "In our tests on 61 crystals, our DFT code and VASP agreed within 0.05 eV on a centre and 1 point on a share nine times in ten, but another choice of orbitals often changes a share by 10 to 60% of itself, and typically moves a centre by 0.1 eV, or by 0.3 for an early metal's d and 0.7 for a metal's p."}, "notes": ["Our DFT code projects the states on free atoms' orbitals, made orthogonal by Löwdin's method, and our own script averages over energy, so counts and shares are approximate.", "A shell's centre is the mean energy of the middle 80% of its filled states, over all its element's atoms, and its marks are the means around their 10% and 90% points. Its count includes its share of the bonds, so a formally empty shell has one too.", "What a shell has below the lowest energy that is counted, as in the 2s bands of N, O and F, is left out, so its count can be short.", "Energies are from the valence-band top, and states are counted down to −12 eV. A shell may have gaps between its marks, so its centre is a mean and needn't be a level. Weight in a distant band can pull a mark far out, and the centre too.", "In reality the 5f states of Pa are much changed by spin–orbit coupling and by correlation, which are left out, so their figures are only a rough guide.", "The shares of the highest filled and the lowest empty state are means over any states that are degenerate with them. Those within 0.3 eV can differ, since a flatter band nearby can outweigh that state.", "The rest of the states lies in shells that aren't named, such as most elements' outer s, or in no orbital, as between the atoms. Most metals' empty p shells aren't projected on, so their neighbours' counts and shares take in part of that weight.", "The empty d shell of Sr is projected on for the shares, and not for the counts.", "The d shells of Sr, Ac and Pa are wide enough to take in part of the neighbours' states, so their weight in the filled states can be too high.", "The f shell of Ac is empty in the free atom, so its count is mixed in from other states, and its weight in the filled states depends much on the projection.", "r²SCAN puts the empty f levels of Ac too low, so their share of the lowest empty states can be too high.", "The remaining notes are on the crystal's structure and ground state.", "Few compounds of Pa have been made, so a missing competing phase is likelier than usual.", "With spin–orbit coupling a gap in r²SCAN is usually too narrow, so it needn't be nearer the real one than the gap without."], "values": {"filled_shells": {"Ac 6d": {"electrons_per_atom": 1.5, "centre_eV": -1.93, "lower_mark_eV": -7.7, "upper_mark_eV": -0.7}, "Ac 5f": {"electrons_per_atom": 0.5, "centre_eV": -2.21, "lower_mark_eV": -10.3, "upper_mark_eV": -0.5}, "Pa 6d": {"electrons_per_atom": 2.2, "centre_eV": -2.23, "lower_mark_eV": -7.7, "upper_mark_eV": -1.0}, "Pa 5f": {"electrons_per_atom": 1.5, "centre_eV": -1.08, "lower_mark_eV": -3.9, "upper_mark_eV": -0.4}, "N 2p": {"electrons_per_atom": 4.1, "centre_eV": -1.38, "lower_mark_eV": -2.5, "upper_mark_eV": -0.4}}, "shares_within_0.3_eV_of_the_valence_band_top_percent": {"N 2p": 75, "Ac 6d": 4, "Pa 5f": 4, "Sr 4d": 4, "Ac 5f": 2, "Pa 6d": 1, "the rest": 10}, "shares_within_0.3_eV_of_the_conduction_band_bottom_percent": {"Ac 6d": 55, "Sr 4d": 22, "Pa 6d": 8, "N 2p": 7, "Pa 5f": 3, "Ac 5f": 3, "the rest": 2}, "shares_of_the_highest_filled_state_percent": {"N 2p": 81, "Pa 5f": 2, "Ac 5f": 2, "Sr 4d": 2, "Ac 6d": 1, "the rest": 12}, "shares_of_the_lowest_empty_state_percent": {"Ac 6d": 58, "Sr 4d": 24, "Pa 6d": 10, "N 2p": 5, "Ac 5f": 2, "the rest": 2}}, "structure": {"cell": {"a": 6.573, "b": 11.4, "c": 6.52, "beta": 109.11}, "sites": [["Sr", "4g", 0, 0.167, 0], ["Ac", "2c", 0, 0, 0.5], ["Ac", "4h", 0, 0.336, 0.5], ["Pa", "2b", 0, 0.5, 0], ["N", "4i", 0.2866, 0, 0.2513], ["N", "8j", 0.2169, 0.3591, 0.2303]], "relaxed_in": "r²SCAN", "starting_structure": "a calculated one from the Alexandria database"}, "ground_state": {"method": "r²SCAN", "program": "our DFT code", "energy_above_hull_meV_per_atom": 33, "magnetic_order": "none"}, "notes_on_the_results": {"notes": ["The remaining notes are on the crystal's structure and ground state.", "At its size, the gap in r²SCAN is typically 20 to 40% too narrow, by our tests, and can be under half the real one."]}, "run_times": {"this_property": ["Our DFT code, r²SCAN single point with density of states, 2 runs (12 atoms, 180 k-points, 900-point k-mesh for the density of states): 53 to 96 s each on 16 vCPUs (Intel Xeon).", "Of these, the runs added for the analysis of the shells (methods run: r²SCAN) used 14 vCPU-minutes.", "Of these, the runs added for the analysis of the band edges (methods run: r²SCAN) used 26 vCPU-minutes.", "A calculation may also rest on runs that weren't added for it."]}}